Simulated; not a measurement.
{"molecule": "Hf(NMe2)2(OH)", "what": "The cross section and rate for the ionisation of bis(dimethylamido)(hydroxo)hafnium by electrons, with its polarisability, in the gas", "formula": "C4H13HfN2O", "ligands": {"NMe2": "dimethylamido", "OH": "hydroxo"}, "about": "Each species is calculated as one molecule in vacuum, in its lowest form found. Molecules are chosen to fill series, and some have never been made.", "series": ["The ions of M(NMe2)2(OH), in the gas", "The ions of Hf(OH)X2, in the gas", "The ions of Hf(NMe2)2X, in the gas", "The ions of Hf(NMe2)ₙ(OH), in the gas", "The ions of Hf(NMe2)₃₋ₙ(OH)ₙ, in the gas", "The ions of Hf(NMe2)2(OH)ₙ, in the gas"], "method": {"structure": "The lowest form found of the neutral, a doublet, from starts that the learned potential OrbMol-v2 proposed. It was relaxed in ωB97X-D3(BJ), in PySCF.", "cross_section": "The binary-encounter-Bethe (BEB) model of Kim and Rudd (Phys. Rev. A 50, 3954), a formula with no fitted constant, on the binding and kinetic energies of Hartree–Fock orbitals from PySCF 2.15.1. Those are in def2-TZVP. The level with the largest share (100%) of the orbital that ωB97X-D3(BJ)'s ion lacks is moved to ωB97M-V's vertical ionisation energy, as is any that lies above that, and the others keep Hartree–Fock's energies, which are often too deep. The rates depend strongly on those levels, so they're rougher than the peak. It's the total over all the ions that a collision gives, but leaves out excitation followed by autoionisation. Orbitals of like energies are listed together. Atoms beyond Ne have that basis uncontracted, and SBKJC core potentials, after Huo and Kim (Chem. Phys. Lett. 319, 576). Ionisation from those cores is left out.", "on_G₀W₀'s_levels": "The same sum, on ωB97X-D3(BJ)'s orbitals in that basis, with their binding energies from PySCF's G₀W₀ (density-fitted, by analytic continuation), and with no level moved. Each estimates a band of the photoelectron spectrum, without spin–orbit coupling, though beyond about 20 eV a real band often breaks up into satellites. Levels that DFT puts deeper than 40 eV only keep DFT's energies, and are marked so. A level's make-up is Löwdin's, in the free atoms' orbitals. Each spin has levels of its own, which only roughly stand for the ion's multiplets.", "dipole_and_polarisability": "ωB97M-V without its VV10 term, in PySCF, with all electrons in x2c-TZVPPall and diffuse functions. The polarisability is the electronic part alone, from the dipole in small static fields."}, "checks_against_measurements": ["On 1 measured peak cross section of a transition metal's compound, BEB on Hartree–Fock's levels is off by 0.30 Å² (2.0%), but that is too few to judge. BEB on G₀W₀'s levels is off by 9.7%.", "The rates, and the cross sections away from the peak, aren't checked.", "On 23 measured first photoelectron bands of transition metals' compounds (mostly closed shells), G₀W₀ is off by a mean of 0.25 eV (2.6%) and at most 0.7 eV, which passes the limit of 5% that was set beforehand. Their deeper levels aren't checked.", "On 16 measured polarisabilities (of hydrides, halides, three metallocenes and OsO4), ωB97M-V is off by a mean of 0.31 Å³ (3.6%), which passes the limit of 6% that was set beforehand, as do its trends. It had no case like this one, so this counts as unchecked."], "vertical_ionisation_energy_eV": {"ωB97M-V": 5.77, "PBE0-D3(BJ)": 5.81, "r²SCAN-D4": 5.87, "B2GP-PLYP-D3(BJ)": 5.72}, "Hartree–Fock_orbitals_[binding_eV,kinetic_eV,electrons]": [[6.6, 22.3, 1, "moved to the ionisation energy"], [8.9, 37.7, 1], [9.2, 38.8, 2], [9.5, 39.3, 1], [11.9, 46.6, 2], [12.5, 40.8, 2], [13.2, 55.6, 2], [13.4, 44.9, 2], [13.7, 40.8, 2], [14.0, 35.5, 2], [14.5, 27.4, 4], [16.1, 33.8, 4], [16.6, 25.9, 4], [16.6, 29.3, 2], [17.2, 31.4, 2], [18.1, 50.3, 2], [22.3, 39.8, 4], [25.7, 36.7, 4], [31.7, 47.1, 4], [34.5, 73.7, 2], [42.8, 44.4, 1], [44.2, 42.8, 5], [80.4, 33.0, 2], [306.0, 436.0, 8], [422.3, 601.9, 4], [558.5, 794.4, 2]], "BEB_cross_section_Å²": {"8 eV": 0.687, "10 eV": 1.42, "12 eV": 2.39, "15 eV": 4.3, "20 eV": 8.69, "30 eV": 15.3, "50 eV": 20.7, "70 eV": 22.0, "100 eV": 21.5, "200 eV": 17.2, "500 eV": 10.2, "1000 eV": 6.18}, "its_peak": {"eV": 75, "Å²": 22.0}, "BEB_rate_coefficient_for_Maxwellian_electrons_m³_per_s": {"kT = 2 eV": {"value": 1.9e-15, "with_the_methods'_highest_and_lowest_ionisation_energies": [1.8e-15, 1.9e-15]}, "kT = 3 eV": {"value": 8.4e-15, "with_the_methods'_highest_and_lowest_ionisation_energies": [8.1e-15, 8.5e-15]}, "kT = 5 eV": {"value": 3.8e-14, "with_the_methods'_highest_and_lowest_ionisation_energies": [3.7e-14, 3.8e-14]}, "kT = 10 eV": {"value": 1.6e-13, "with_the_methods'_highest_and_lowest_ionisation_energies": [1.6e-13, 1.6e-13]}}, "on_G₀W₀'s_levels": {"G₀W₀_levels_[binding_eV,kinetic_eV,electrons,make-up]": [[5.8, 22.4, 1, "61% Hf 5d, 37% Hf 6s"], [8.2, 40.0, 2, "70% N 2p"], [8.5, 39.2, 2, "61% N 2p"], [10.7, 51.2, 2, "35% N 2p, 30% O 2p"], [11.4, 42.1, 2, "44% N 2p, 21% C 2p"], [11.6, 56.2, 2, "90% O 2p"], [11.9, 49.6, 2, "54% O 2p"], [12.8, 36.0, 2, "48% C 2p, 29% H 1s"], [13.2, 34.2, 2, "50% C 2p, 32% H 1s"], [13.7, 28.0, 4, "59% C 2p, 38% H 1s"], [15.0, 35.1, 4, "48% C 2p, 28% N 2p"], [15.3, 26.2, 4, "52% C 2p, 26% H 1s"], [15.4, 29.5, 2, "51% C 2p, 25% H 1s"], [15.8, 35.9, 2, "36% C 2p, 22% H 1s"], [16.5, 47.1, 2, "51% O 2p"], [19.8, 40.9, 4, "32% H 1s, 22% C 2p"], [22.7, 37.9, 4, "48% C 2s, 32% H 1s"], [27.0, 47.7, 4, "41% N 2s, 28% C 2s"], [29.5, 74.5, 2, "72% O 2s"], [39.2, 43.2, 3, "98% Hf 5p"], [40.2, 42.7, 3, "94% Hf 5p", "DFT's"], [72.1, 33.5, 2, "97% Hf 5s", "DFT's"], [280.0, 435.5, 8, "99% C 1s", "DFT's"], [391.3, 601.4, 4, "100% N 1s", "DFT's"], [522.2, 793.8, 2, "100% O 1s", "DFT's"]], "BEB_cross_section_Å²": {"8 eV": 0.674, "10 eV": 1.77, "12 eV": 3.04, "15 eV": 5.65, "20 eV": 11.0, "30 eV": 18.4, "50 eV": 24.2, "70 eV": 25.3, "100 eV": 24.5, "200 eV": 19.4, "500 eV": 11.3, "1000 eV": 6.87}, "its_peak": {"eV": 72, "Å²": 25.3}, "BEB_rate_coefficient_for_Maxwellian_electrons_m³_per_s": {"kT = 2 eV": 2.2e-15, "kT = 3 eV": 1e-14, "kT = 5 eV": 4.7e-14, "kT = 10 eV": 2e-13}, "agreement": "Its first level, at 5.79 eV, is within 1% of ωB97M-V's vertical ionisation energy. Its peak is 15% above that on Hartree–Fock's levels, and its rate at kT = 3 eV is 24% above theirs."}, "in_ωB97M-V": {"dipole_moment_D": 0.63, "mean_polarisability_Å³": 19.3}, "atoms_in_ωB97X-D3(BJ)_Å": "Hf 0.000 0.000 0.000; C -1.627 -1.886 -1.852; N -1.562 -1.154 -0.604; C -2.755 -1.327 0.207; H -0.708 -1.737 -2.443; H -1.737 -2.976 -1.685; H -2.478 -1.557 -2.480; H -2.918 -2.390 0.472; H -3.662 -0.971 -0.319; H -2.669 -0.758 1.147; C 2.044 -0.270 -2.456; N 1.666 0.241 -1.156; C 2.694 1.095 -0.582; H 2.971 -0.875 -2.405; H 2.223 0.548 -3.182; H 1.253 -0.913 -2.872; H 3.649 0.554 -0.439; H 2.382 1.473 0.409; H 2.900 1.979 -1.218; O -0.213 0.860 1.733; H -0.011 1.394 2.498", "run_times": ["ωB97X-D3(BJ) relaxations of a neutral species, with its vibrations, and its single points in four functionals and with spin–orbit coupling, and its ions at that structure, its Hartree–Fock orbitals and its dipole in small fields, in PySCF (21 atoms): 1,857 s on 8 vCPUs (Intel Xeon).", "ωB97X-D3(BJ) single points of a neutral and its cation, with the neutral's Hartree–Fock orbitals and G0W0 levels, in PySCF (21 atoms): 242 s on 8 vCPUs (Intel Xeon)."]}